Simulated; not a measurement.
{"material": "Ru₂B₃ on AlAs(110)", "family": "metallic compounds on III–V and II–VI semiconductors", "design": {"semiconductor": "AlAs", "face": "(110)", "contact": "Ru2B3"}, "name": "Ru₂B₃ on AlAs(110)", "semiconductor": "AlAs", "semiconductor_face": "(110)", "contact": "Ru2B3", "contact_structure": "relaxed from COD 1510952", "contact_space_group": "P6_3/mmc", "spin": "none, so any magnetic order is left out", "terminating_element": null, "segregated_element": null, "method": "Periodic cells of alternating semiconductor and contact, each with two interfaces and its own orientation of the contact, which takes the strain. The learned potential PET-MAD chose each cell's endings and arrangement. Our DFT code then relaxed all but the semiconductor's middle in r²SCAN (PAW, 480 eV). A barrier joins r²SCAN's Fermi level to the bulk's HSE06 band edges through the electrostatic potential in that middle, with spin–orbit coupling in the valence edge. It and the interface energy are means of the cell's two interfaces. The interface energy is against the bulk semiconductor and the strained contact, whose strain energy is the learned potential's, at the chemical potentials given, which are in the middle of any range that is left free, and against the pure element for any added atoms. That with no reservoir has each cell at the potentials that favour it least, of those that the two crystals allow. A relaxation has settled once its forces are under 0.12 eV/Å and the next step promises under 0.03 eV, or once they are under 0.35 eV/Å and two steps have gained under 0.03 eV.", "check_against_measurements": {"summary": "This method failed its comparison with measurements on such contacts. Against 47 published barriers of cleanly laid contacts on III–V crystals, nearly all pure metals and two on an antimony-covered face, it was 0.30 eV off (root mean square), and 0.19 eV too low on average. The difference between two contacts on one crystal was 0.22 eV off, which is worse than the 0.17 eV of predicting none, though the difference between two semiconductors under one metal did beat that. These compounds, the ordered alloys and interface energies are unchecked. So these values are this method's, and aren't known to be a real contact's.", "properties": {}}, "notes": ["with one cell, the barrier is that of the arrangement found, and another search could give a different one", "arsenic's chemical potential is against its layers as r²SCAN relaxed them, which lie much further apart than in grey arsenic", "every interface is clean and at 0 K; the search lets the outer 3 to 4 Å of each crystal mix, which for a reactive metal can take up most or all of the contact, as that may be only 11 Å thick", "the search is short and can miss the lowest arrangement, and the barriers have no image lowering or band bending", "the k-mesh is shifted to leave out the zone's centre, so states at a band's very edge aren't sampled; a negative barrier means that the Fermi level lies in the band, and its size is rough", "VASP supplied the band edges' small steps from the k-mesh to the true extrema, and the spin–orbit shift"], "electron_barrier_eV": 0.66, "hole_barrier_eV": 1.33, "hse06_band_gap_eV": 1.99, "interface_energy_J_per_m2": 1.29, "interface_energy_with_no_reservoir_J_per_m2": 1.63, "values_are": "means over the cells", "cells_without_a_result": 0, "barrier_standard_error_eV": 0.14, "barrier_standard_error_is": "from the 0.14 eV by which such a contact's cells usually scatter", "chemical_potentials_against_the_elements_eV": {"Al": -0.63, "As": -0.63, "Ru": -0.45, "B": -0.3}, "cells": [{"contact_face": "(0001)", "contact_strains_percent": [-0.4, -2.5], "area_angstrom2": 113.9, "formula": "Al70As70B176Ru128", "electron_barrier_eV": 0.66, "hole_barrier_eV": 1.33, "interface_energy_J_per_m2": 1.29, "k_mesh": [6, 2, 1], "largest_force_eV_per_angstrom": 0.097, "relaxation_settled": true, "thickest_mixed_layer_angstrom": 0.0, "contact_atoms": 304, "contact_atoms_over_3.6_angstrom_from_the_semiconductors": 260, "structure_from_the_learned_potential": {"lattice_angstrom": [[0.0, 5.676, 0.0], [-20.069, 0.0, 0.0], [7.018, 2.838, 53.299]], "species": ["B", "B", "B", "B", "B", "B", "B", "B", "B", "B", "B", "B", "B", "B", "B", "B", "B", "B", "B", "B", "B", "B", "B", "B", "B", "B", "B", "B", "B", "B", "B", "B", "Ru", "Ru", "Ru", "Ru", "Ru", "Ru", "Ru", "Ru", "Ru", "Ru", "Ru", "Ru", "Ru", "Ru", "Ru", "Ru", "As", "Al", "Al", "Al", "As", "As", "Al", "Al", "As", "As", "As", "As", "As", "Al", "Al", "As", "As", "Al", "Al", "Al", "Al", "Al", "Al", "Al", "Al", "As", "As", "As", "As", "As", "Al", "As", "Al", "As", "Al", "As", "Al", "As", "Al", "As", "Al", "As", "Al", "As", "Al", "As", "Al", "As", "Al", "As", "Al", "As", "Al", "As", "Al", "As", "Al", "As", "Al", "As", "Al", "As", "Al", "As", "Al", "As", "Al", "As", "Al", "As", "Al", "As", "Al", "As", "Al", "As", "Al", "As", "Al", "As", "Al", "As", "Al", "As", "Al", "As", "Al", "As", "Al", "As", "Al", "As", "Al", "As", "Al", "As", "Al", "As", "Al", "As", "As", "As", "As", "As", "As", "Al", "Al", "Al", "Al", "Al", "Al", "Al", "Al", "As", "Al", "Al", "As", "As", "As", "As", "As", "Al", "Al", "As", "Al", "As", "As", "As", "Al", "Al", "As", "Al", "As", "Al", "As", "Al", "As", "Al", "Al", "As", "Ru", "Ru", "Ru", "Ru", "Ru", "Ru", "Ru", "Ru", "Ru", "Ru", "Ru", "Ru", "Ru", "Ru", "Ru", "Ru", "B", "B", "B", "B", "B", "B", "B", "B", "B", "B", "B", "B", "B", "B", "B", "B", "B", "B", "B", "B", "B", "B", "B", "B", "B", "B", "B", "B", "B", "B", "B", "B", "Ru", "Ru", "Ru", "Ru", "Ru", "Ru", "Ru", "Ru", "Ru", "Ru", "Ru", "Ru", "Ru", "Ru", "Ru", "Ru", "B", "B", "B", "B", "B", "B", "B", "B", "B", "B", "B", "B", "B", "B", "B", "B", "Ru", "Ru", "Ru", "Ru", "Ru", "Ru", "Ru", "Ru", "Ru", "Ru", "Ru", "Ru", "Ru", "Ru", "Ru", "Ru", "B", "B", "B", "B", "B", "B", "B", "B", "B", "B", "B", "B", "B", "B", "B", "B", "B", "B", "B", "B", "B", "B", "B", "B", "B", "B", "B", "B", "B", "B", "B", "B", "Ru", "Ru", "Ru", "Ru", "Ru", "Ru", "Ru", "Ru", "Ru", "Ru", "Ru", "Ru", "Ru", "Ru", "Ru", "Ru", "B", "B", "B", "B", "B", "B", "B", "B", "B", "B", "B", "B", "B", "B", "B", "B", "Ru", "Ru", "Ru", "Ru", "Ru", "Ru", "Ru", "Ru", "Ru", "Ru", "Ru", "Ru", "Ru", "Ru", "Ru", "Ru", "B", "B", "B", "B", "B", "B", "B", "B", "B", "B", "B", "B", "B", "B", "B", "B", "B", "B", "B", "B", "B", "B", "B", "B", "B", "B", "B", "B", "B", "B", "B", "B", "Ru", "Ru", "Ru", "Ru", "Ru", "Ru", "Ru", "Ru", "Ru", "Ru", "Ru", "Ru", "Ru", "Ru", "Ru", "Ru", "B", "B", "B", "B", "B", "B", "B", "B", "B", "B", "B", "B", "B", "B", "B", "B", "Ru", "Ru", "Ru", "Ru", "Ru", "Ru", "Ru", "Ru", "Ru", "Ru", "Ru", "Ru", "Ru", "Ru", "Ru", "Ru"], "cartesian_positions_angstrom": [[-1.563, 4.246, -16.394], [-6.549, 4.25, -16.385], [-16.613, 4.223, -16.364], [-9.08, 2.826, -16.375], [-11.556, 4.263, -16.366], [-19.121, 2.815, -16.378], [-11.58, 1.412, -16.354], [-1.579, 1.398, -16.374], [-9.089, 5.695, -16.368], [-16.626, 1.412, -16.353], [-4.063, 5.678, -16.37], [-19.112, 5.679, -16.369], [-14.089, 5.682, -16.333], [-6.57, 1.408, -16.36], [-4.062, 2.821, -16.355], [-14.104, 2.838, -16.332], [-8.225, 4.265, -15.619], [-0.704, 5.673, -15.605], [-15.761, 5.654, -15.575], [-0.732, 2.808, -15.602], [-18.27, 4.248, -15.584], [-13.215, 4.275, -15.563], [-3.196, 4.253, -15.585], [-5.703, 5.664, -15.575], [-10.732, 2.841, -15.559], [-8.244, 1.418, -15.565], [-5.725, 2.825, -15.559], [-10.721, 5.68, -15.545], [-13.25, 1.43, -15.52], [-3.245, 1.397, -15.543], [-18.296, 1.402, -15.542], [-15.764, 2.807, -15.526], [-1.51, 4.243, -14.288], [-1.571, 1.4, -14.281], [-6.612, 4.265, -14.274], [-6.574, 1.394, -14.265], [-4.061, 5.61, -14.264], [-9.022, 5.637, -14.256], [-19.158, 2.882, -14.263], [-9.045, 2.876, -14.255], [-11.574, 4.264, -14.245], [-19.179, 5.619, -14.255], [-11.575, 1.425, -14.223], [-4.051, 2.864, -14.235], [-16.633, 4.233, -14.22], [-14.068, 2.903, -14.208], [-16.64, 1.369, -14.204], [-14.125, 5.657, -14.156], [-15.95, 5.55, -12.341], [-17.635, 2.615, -12.222], [-13.223, 1.52, -12.21], [-10.52, 2.571, -12.186], [-8.204, 4.266, -12.181], [-19.99, 4.269, -12.162], [-5.952, 2.842, -12.126], [-2.114, 2.824, -12.09], [-12.764, 4.226, -12.059], [-4.032, 4.424, -12.015], [-6.082, 1.413, -10.109], [-1.974, 1.415, -10.08], [-10.122, 1.361, -10.046], [-19.999, 5.692, -10.126], [-8.099, 5.643, -10.121], [-18.034, 1.532, -10.006], [-13.972, 1.424, -9.881], [-4.03, 5.734, -9.965], [-12.109, 5.547, -9.951], [-16.02, 5.831, -9.892], [-6.044, 2.82, -8.051], [-9.995, 2.781, -8.035], [-1.99, 2.838, -8.04], [-18.097, 2.883, -7.982], [-14.016, 2.887, -7.963], [-8.035, 4.26, -8.072], [-0.008, 4.308, -8.07], [-16.057, 4.243, -8.039], [-4.021, 4.235, -8.033], [-11.986, 4.19, -7.968], [-12.041, 0.0, -6.021], [-14.048, 1.419, -6.021], [-8.028, 0.0, -6.021], [-10.034, 1.419, -6.021], [-4.014, 0.0, -6.021], [-6.021, 1.419, -6.021], [0.0, 0.0, -6.021], [-2.007, 1.419, -6.021], [-16.055, 0.0, -6.021], [-18.062, 1.419, -6.021], [-10.034, 2.838, -4.014], [-12.041, 4.257, -4.014], [-6.021, 2.838, -4.014], [-8.028, 4.257, -4.014], [-2.007, 2.838, -4.014], [-4.014, 4.257, -4.014], [-18.062, 2.838, -4.014], [0.0, 4.257, -4.014], [-14.048, 2.838, -4.014], [-16.055, 4.257, -4.014], [-8.028, 0.0, -2.007], [-10.034, 1.419, -2.007], [-4.014, 0.0, -2.007], [-6.021, 1.419, -2.007], [0.0, 0.0, -2.007], [-2.007, 1.419, -2.007], [-16.055, 0.0, -2.007], [-18.062, 1.419, -2.007], [-12.041, 0.0, -2.007], [-14.048, 1.419, -2.007], [-6.021, 2.838, 0.0], [-8.028, 4.257, 0.0], [-2.007, 2.838, 0.0], [-4.014, 4.257, 0.0], [-18.062, 2.838, 0.0], [0.0, 4.257, 0.0], [-14.048, 2.838, 0.0], [-16.055, 4.257, 0.0], [-10.034, 2.838, 0.0], [-12.041, 4.257, 0.0], [-4.014, 0.0, 2.007], [-6.021, 1.419, 2.007], [0.0, 0.0, 2.007], [-2.007, 1.419, 2.007], [-16.055, 0.0, 2.007], [-18.062, 1.419, 2.007], [-12.041, 0.0, 2.007], [-14.048, 1.419, 2.007], [-8.028, 0.0, 2.007], [-10.034, 1.419, 2.007], [-2.007, 2.838, 4.014], [-4.014, 4.257, 4.014], [-18.062, 2.838, 4.014], [0.0, 4.257, 4.014], [-14.048, 2.838, 4.014], [-16.055, 4.257, 4.014], [-10.034, 2.838, 4.014], [-12.041, 4.257, 4.014], [-6.021, 2.838, 4.014], [-8.028, 4.257, 4.014], [0.0, 0.0, 6.021], [-2.007, 1.419, 6.021], [-16.055, 0.0, 6.021], [-18.062, 1.419, 6.021], [-12.041, 0.0, 6.021], [-14.048, 1.419, 6.021], [-8.028, 0.0, 6.021], [-10.034, 1.419, 6.021], [-4.014, 0.0, 6.021], [-6.021, 1.419, 6.021], [-12.047, 4.24, 8.013], [-8.0, 4.235, 8.014], [-16.068, 4.26, 8.029], [-0.011, 4.273, 8.05], [-4.02, 4.254, 8.052], [-10.017, 2.851, 7.999], [-14.062, 2.842, 8.017], [-18.084, 2.851, 8.022], [-2.013, 2.834, 8.03], [-6.007, 2.808, 8.043], [-12.015, 5.721, 9.951], [-16.095, 5.728, 9.987], [-8.001, 5.605, 10.03], [-9.984, 1.352, 9.951], [-20.054, 5.686, 10.065], [-4.04, 5.655, 10.075], [-14.053, 1.409, 10.039], [-2.022, 1.394, 10.044], [-18.074, 1.478, 10.074], [-6.037, 1.406, 10.092], [-11.965, 4.267, 11.88], [-14.015, 2.996, 11.896], [-10.118, 2.697, 11.945], [-16.033, 4.37, 12.009], [-2.028, 2.887, 11.977], [-8.129, 4.185, 12.044], [-20.042, 4.244, 12.089], [-4.082, 4.236, 12.119], [-17.994, 2.85, 12.134], [-6.102, 2.795, 12.133], [-2.039, 1.571, 14.026], [-0.124, 5.649, 14.098], [-10.788, 1.402, 14.072], [-3.955, 5.661, 14.134], [-17.999, 1.42, 14.166], [-8.513, 5.39, 14.192], [-6.202, 1.414, 14.189], [-11.219, 4.353, 14.211], [-15.633, 5.445, 14.226], [-13.957, 2.703, 14.345], [-12.123, 2.808, 16.148], [-14.642, 4.198, 16.207], [-12.068, 5.73, 16.211], [-9.575, 4.256, 16.226], [-14.635, 1.385, 16.222], [-2.052, 5.69, 16.242], [-17.181, 2.774, 16.257], [-9.572, 1.414, 16.247], [-7.044, 5.704, 16.266], [-7.019, 2.79, 16.264], [-17.161, 5.709, 16.266], [-2.063, 2.764, 16.273], [-4.574, 4.224, 16.275], [-4.609, 1.417, 16.282], [-19.643, 4.228, 16.289], [-19.584, 1.397, 16.293], [-11.251, 4.257, 17.523], [-13.765, 5.635, 17.528], [-16.298, 4.232, 17.544], [-1.247, 4.226, 17.552], [-8.72, 2.834, 17.548], [-3.725, 5.652, 17.568], [-6.244, 4.247, 17.574], [-8.732, 5.668, 17.567], [-3.705, 2.818, 17.584], [-1.198, 1.404, 17.592], [-11.215, 1.426, 17.567], [-16.272, 1.399, 17.587], [-13.761, 2.806, 17.576], [-18.804, 5.637, 17.605], [-18.776, 2.826, 17.608], [-6.223, 1.416, 17.628], [-12.105, 5.666, 18.336], [-2.064, 5.65, 18.362], [-12.092, 2.834, 18.335], [-4.572, 4.236, 18.371], [-9.582, 4.24, 18.36], [-17.114, 2.832, 18.372], [-14.627, 4.24, 18.357], [-7.088, 2.847, 18.376], [-2.064, 2.829, 18.379], [-19.65, 4.227, 18.382], [-9.557, 1.416, 18.371], [-17.124, 5.644, 18.381], [-14.615, 1.376, 18.368], [-7.081, 5.655, 18.385], [-4.55, 1.402, 18.394], [-19.633, 1.398, 18.399], [-11.26, 4.245, 19.758], [-11.254, 1.408, 19.764], [-8.747, 2.829, 19.793], [-6.239, 4.244, 19.799], [-8.748, 5.66, 19.789], [-6.239, 1.408, 19.799], [-3.73, 2.822, 19.802], [-1.228, 4.238, 19.796], [-3.73, 5.653, 19.789], [-1.228, 1.398, 19.797], [-18.785, 2.817, 19.802], [-16.275, 4.236, 19.79], [-18.79, 5.649, 19.8], [-16.277, 1.397, 19.79], [-13.764, 2.815, 19.768], [-13.764, 5.651, 19.773], [-9.59, 4.245, 21.196], [-9.587, 1.407, 21.197], [-7.077, 2.828, 21.21], [-4.569, 4.243, 21.212], [-7.078, 5.664, 21.209], [-4.568, 1.403, 21.211], [-2.061, 2.822, 21.212], [-19.625, 4.238, 21.213], [-2.062, 5.659, 21.21], [-19.623, 1.4, 21.212], [-17.111, 2.819, 21.206], [-14.599, 4.238, 21.192], [-17.111, 5.659, 21.205], [-14.6, 1.398, 21.191], [-12.092, 2.825, 21.183], [-12.09, 5.663, 21.184], [-11.256, 4.241, 22.615], [-11.256, 1.403, 22.618], [-8.749, 2.824, 22.631], [-6.241, 4.242, 22.638], [-8.749, 5.661, 22.63], [-6.241, 1.404, 22.639], [-3.733, 2.822, 22.64], [-1.224, 4.239, 22.637], [-3.733, 5.659, 22.636], [-1.224, 1.401, 22.638], [-18.783, 2.819, 22.638], [-16.272, 4.238, 22.628], [-18.783, 5.657, 22.637], [-16.272, 1.4, 22.629], [-13.763, 2.819, 22.618], [-13.763, 5.658, 22.619], [-9.589, 4.243, 24.037], [-9.589, 1.405, 24.038], [-7.081, 2.824, 24.046], [-4.573, 4.242, 24.048], [-7.082, 5.663, 24.046], [-4.573, 1.404, 24.048], [-2.064, 2.822, 24.047], [-19.623, 4.24, 24.045], [-2.064, 5.66, 24.046], [-19.623, 1.402, 24.045], [-17.113, 2.821, 24.04], [-14.603, 4.24, 24.032], [-17.113, 5.659, 24.04], [-14.603, 1.402, 24.032], [-12.096, 2.823, 24.029], [-12.095, 5.661, 24.03], [-11.247, 4.242, 24.812], [-11.246, 1.404, 24.812], [-8.74, 2.824, 24.822], [-6.232, 4.243, 24.828], [-8.74, 5.662, 24.822], [-6.232, 1.405, 24.828], [-3.723, 2.823, 24.829], [-1.213, 4.241, 24.827], [-3.723, 5.661, 24.828], [-1.213, 1.403, 24.827], [-18.772, 2.821, 24.825], [-16.262, 4.24, 24.818], [-18.772, 5.66, 24.825], [-16.262, 1.402, 24.818], [-13.753, 2.822, 24.812], [-13.753, 5.66, 24.812], [-9.582, 4.243, 26.233], [-9.582, 1.405, 26.233], [-7.074, 2.824, 26.24], [-4.566, 4.243, 26.241], [-7.075, 5.663, 26.24], [-4.566, 1.405, 26.241], [-2.056, 2.824, 26.239], [-19.614, 4.242, 26.237], [-2.056, 5.662, 26.239], [-19.614, 1.404, 26.237], [-17.104, 2.822, 26.232], [-14.595, 4.242, 26.227], [-17.104, 5.661, 26.232], [-14.595, 1.404, 26.227], [-12.088, 2.823, 26.226], [-12.088, 5.662, 26.226], [-11.25, 4.246, 27.647], [-11.25, 1.407, 27.647], [-8.743, 2.827, 27.654], [-6.236, 4.247, 27.658], [-8.743, 5.665, 27.654], [-6.236, 1.408, 27.658], [-3.727, 2.828, 27.657], [-1.217, 4.246, 27.654], [-3.727, 5.666, 27.657], [-1.217, 1.408, 27.654], [-18.775, 2.826, 27.651], [-16.265, 4.245, 27.647], [-18.775, 5.664, 27.651], [-16.265, 1.407, 27.647], [-13.756, 2.826, 27.644], [-13.756, 5.664, 27.644], [-9.582, 4.246, 29.073], [-9.582, 1.408, 29.073], [-7.075, 2.828, 29.079], [-4.568, 4.247, 29.077], [-7.075, 5.666, 29.079], [-4.568, 1.409, 29.077], [-2.059, 2.828, 29.073], [-19.618, 4.246, 29.07], [-2.059, 5.666, 29.073], [-19.618, 1.408, 29.07], [-17.108, 2.826, 29.067], [-14.599, 4.245, 29.064], [-17.108, 5.665, 29.067], [-14.599, 1.407, 29.064], [-12.089, 2.826, 29.066], [-12.089, 5.664, 29.066], [-11.25, 4.246, 30.481], [-11.25, 1.408, 30.481], [-8.742, 2.828, 30.49], [-6.235, 4.248, 30.494], [-8.742, 5.666, 30.489], [-6.235, 1.41, 30.493], [-3.727, 2.83, 30.488], [-1.218, 4.248, 30.483], [-3.727, 5.668, 30.488], [-1.218, 1.41, 30.482], [-18.777, 2.828, 30.48], [-16.267, 4.246, 30.477], [-18.777, 5.666, 30.481], [-16.267, 1.408, 30.477], [-13.758, 2.827, 30.476], [-13.758, 5.665, 30.476], [-9.59, 4.246, 31.268], [-9.59, 1.408, 31.268], [-7.083, 2.829, 31.275], [-4.576, 4.249, 31.271], [-7.083, 5.667, 31.274], [-4.575, 1.41, 31.27], [-2.067, 2.829, 31.265], [-19.626, 4.247, 31.262], [-2.067, 5.668, 31.265], [-19.626, 1.409, 31.262], [-17.117, 2.827, 31.258], [-14.608, 4.245, 31.256], [-17.117, 5.665, 31.259], [-14.608, 1.407, 31.257], [-12.099, 2.827, 31.26], [-12.099, 5.665, 31.26], [-11.258, 4.245, 32.673], [-11.258, 1.407, 32.672], [-8.75, 2.826, 32.684], [-6.243, 4.248, 32.69], [-8.75, 5.664, 32.683], [-6.242, 1.41, 32.687], [-3.734, 2.83, 32.678], [-1.225, 4.249, 32.672], [-3.735, 5.668, 32.679], [-1.225, 1.41, 32.671], [-18.785, 2.828, 32.668], [-16.277, 4.245, 32.668], [-18.785, 5.666, 32.673], [-16.276, 1.407, 32.668], [-13.768, 2.825, 32.664], [-13.768, 5.663, 32.665], [-9.583, 4.246, 34.108], [-9.584, 1.406, 34.109], [-7.076, 2.833, 34.118], [-4.574, 4.253, 34.108], [-7.075, 5.672, 34.117], [-4.571, 1.415, 34.107], [-2.06, 2.836, 34.097], [-19.62, 4.25, 34.094], [-2.06, 5.672, 34.098], [-19.619, 1.411, 34.096], [-17.113, 2.83, 34.093], [-14.608, 4.246, 34.089], [-17.113, 5.667, 34.094], [-14.606, 1.408, 34.09], [-12.095, 2.827, 34.094], [-12.095, 5.666, 34.095], [-11.257, 4.245, 35.514], [-11.259, 1.406, 35.514], [-8.746, 2.824, 35.535], [-6.242, 4.255, 35.547], [-8.746, 5.66, 35.53], [-6.236, 1.416, 35.541], [-3.729, 2.838, 35.515], [-1.22, 4.253, 35.511], [-3.729, 5.67, 35.52], [-1.221, 1.417, 35.511], [-18.78, 2.831, 35.508], [-16.278, 4.248, 35.512], [-18.78, 5.662, 35.52], [-16.279, 1.407, 35.511], [-13.767, 2.826, 35.503], [-13.772, 5.658, 35.505]]}, "structure_relaxed_in_r2scan": {"lattice_angstrom": [[0.0, 5.676, 0.0], [-20.069, 0.0, 0.0], [7.042, 2.785, 53.283]], "species": ["B", "B", "B", "B", "B", "B", "B", "B", "B", "B", "B", "B", "B", "B", "B", "B", "B", "B", "B", "B", "B", "B", "B", "B", "B", "B", "B", "B", "B", "B", "B", "B", "Ru", "Ru", "Ru", "Ru", "Ru", "Ru", "Ru", "Ru", "Ru", "Ru", "Ru", "Ru", "Ru", "Ru", "Ru", "Ru", "As", "Al", "Al", "Al", "As", "As", "Al", "Al", "As", "As", "As", "As", "As", "Al", "Al", "As", "As", "Al", "Al", "Al", "Al", "Al", "Al", "Al", "Al", "As", "As", "As", "As", "As", "Al", "As", "Al", "As", "Al", "As", "Al", "As", "Al", "As", "Al", "As", "Al", "As", "Al", "As", "Al", "As", "Al", "As", "Al", "As", "Al", "As", "Al", "As", "Al", "As", "Al", "As", "Al", "As", "Al", "As", "Al", "As", "Al", "As", "Al", "As", "Al", "As", "Al", "As", "Al", "As", "Al", "As", "Al", "As", "Al", "As", "Al", "As", "Al", "As", "Al", "As", "Al", "As", "Al", "As", "Al", "As", "Al", "As", "Al", "As", "Al", "As", "As", "As", "As", "As", "As", "Al", "Al", "Al", "Al", "Al", "Al", "Al", "Al", "As", "Al", "Al", "As", "As", "As", "As", "As", "Al", "Al", "As", "Al", "As", "As", "As", "Al", "Al", "As", "Al", "As", "Al", "As", "Al", "As", "Al", "Al", "As", "Ru", "Ru", "Ru", "Ru", "Ru", "Ru", "Ru", "Ru", "Ru", "Ru", "Ru", "Ru", "Ru", "Ru", "Ru", "Ru", "B", "B", "B", "B", "B", "B", "B", "B", "B", "B", "B", "B", "B", "B", "B", "B", "B", "B", "B", "B", "B", "B", "B", "B", "B", "B", "B", "B", "B", "B", "B", "B", "Ru", "Ru", "Ru", "Ru", "Ru", "Ru", "Ru", "Ru", "Ru", "Ru", "Ru", "Ru", "Ru", "Ru", "Ru", "Ru", "B", "B", "B", "B", "B", "B", "B", "B", "B", "B", "B", "B", "B", "B", "B", "B", "Ru", "Ru", "Ru", "Ru", "Ru", "Ru", "Ru", "Ru", "Ru", "Ru", "Ru", "Ru", "Ru", "Ru", "Ru", "Ru", "B", "B", "B", "B", "B", "B", "B", "B", "B", "B", "B", "B", "B", "B", "B", "B", "B", "B", "B", "B", "B", "B", "B", "B", "B", "B", "B", "B", "B", "B", "B", "B", "Ru", "Ru", "Ru", "Ru", "Ru", "Ru", "Ru", "Ru", "Ru", "Ru", "Ru", "Ru", "Ru", "Ru", "Ru", "Ru", "B", "B", "B", "B", "B", "B", "B", "B", "B", "B", "B", "B", "B", "B", "B", "B", "Ru", "Ru", "Ru", "Ru", "Ru", "Ru", "Ru", "Ru", "Ru", "Ru", "Ru", "Ru", "Ru", "Ru", "Ru", "Ru", "B", "B", "B", "B", "B", "B", "B", "B", "B", "B", "B", "B", "B", "B", "B", "B", "B", "B", "B", "B", "B", "B", "B", "B", "B", "B", "B", "B", "B", "B", "B", "B", "Ru", "Ru", "Ru", "Ru", "Ru", "Ru", "Ru", "Ru", "Ru", "Ru", "Ru", "Ru", "Ru", "Ru", "Ru", "Ru", "B", "B", "B", "B", "B", "B", "B", "B", "B", "B", "B", "B", "B", "B", "B", "B", "Ru", "Ru", "Ru", "Ru", "Ru", "Ru", "Ru", "Ru", "Ru", "Ru", "Ru", "Ru", "Ru", "Ru", "Ru", "Ru"], "cartesian_positions_angstrom": [[-1.585, 4.301, -16.433], [-6.579, 4.311, -16.414], [-16.643, 4.272, -16.384], [-9.106, 2.881, -16.399], [-11.58, 4.321, -16.409], [-19.144, 2.866, -16.413], [-11.611, 1.48, -16.403], [-1.613, 1.451, -16.439], [-9.114, 5.757, -16.409], [-16.653, 1.457, -16.372], [-4.102, 5.721, -16.407], [-19.148, 5.73, -16.416], [-14.131, 5.74, -16.339], [-6.604, 1.464, -16.414], [-4.092, 2.88, -16.393], [-14.138, 2.893, -16.359], [-8.249, 4.327, -15.65], [-0.746, 5.755, -15.659], [-15.79, 5.698, -15.579], [-0.762, 2.85, -15.647], [-18.31, 4.307, -15.62], [-13.24, 4.329, -15.595], [-3.22, 4.313, -15.619], [-5.744, 5.733, -15.616], [-10.759, 2.909, -15.602], [-8.246, 1.485, -15.593], [-5.752, 2.886, -15.616], [-10.758, 5.74, -15.61], [-13.288, 1.489, -15.554], [-3.283, 1.447, -15.61], [-18.328, 1.444, -15.592], [-15.801, 2.848, -15.548], [-1.51, 4.297, -14.305], [-1.649, 1.484, -14.311], [-6.655, 4.332, -14.278], [-6.556, 1.492, -14.282], [-4.095, 5.661, -14.266], [-9.092, 5.717, -14.251], [-19.183, 2.944, -14.267], [-9.08, 2.941, -14.237], [-11.6, 4.336, -14.275], [-19.231, 5.672, -14.286], [-11.586, 1.491, -14.251], [-4.071, 2.905, -14.252], [-16.691, 4.248, -14.232], [-14.075, 2.974, -14.226], [-16.696, 1.409, -14.212], [-14.115, 5.716, -14.124], [-16.009, 5.603, -12.386], [-17.658, 2.656, -12.259], [-13.172, 1.647, -12.294], [-10.057, 1.621, -12.32], [-8.267, 4.414, -12.299], [-20.003, 4.391, -12.248], [-5.95, 2.672, -12.186], [-2.114, 2.724, -12.164], [-12.931, 4.391, -12.245], [-4.086, 4.381, -12.061], [-6.076, 1.396, -10.054], [-1.989, 1.433, -10.057], [-10.091, 1.172, -9.959], [-20.015, 5.714, -10.116], [-8.029, 5.527, -10.055], [-18.04, 1.571, -10.041], [-13.93, 1.478, -9.942], [-4.022, 5.691, -10.0], [-12.186, 5.483, -9.974], [-15.999, 5.896, -9.939], [-6.002, 2.794, -8.039], [-10.001, 2.758, -8.057], [-1.982, 2.839, -8.04], [-18.075, 2.896, -7.999], [-14.021, 2.88, -7.976], [-8.008, 4.187, -8.014], [0.004, 4.312, -8.062], [-16.041, 4.284, -8.068], [-4.007, 4.24, -8.021], [-11.991, 4.174, -7.961], [-12.041, 0.0, -6.021], [-14.048, 1.419, -6.021], [-8.028, 0.0, -6.021], [-10.034, 1.419, -6.021], [-4.014, 0.0, -6.021], [-6.021, 1.419, -6.021], [0.0, 0.0, -6.021], [-2.007, 1.419, -6.021], [-16.055, 0.0, -6.021], [-18.062, 1.419, -6.021], [-10.034, 2.838, -4.014], [-12.041, 4.257, -4.014], [-6.021, 2.838, -4.014], [-8.028, 4.257, -4.014], [-2.007, 2.838, -4.014], [-4.014, 4.257, -4.014], [-18.062, 2.838, -4.014], [0.0, 4.257, -4.014], [-14.048, 2.838, -4.014], [-16.055, 4.257, -4.014], [-8.028, 0.0, -2.007], [-10.034, 1.419, -2.007], [-4.014, 0.0, -2.007], [-6.021, 1.419, -2.007], [0.0, 0.0, -2.007], [-2.007, 1.419, -2.007], [-16.055, 0.0, -2.007], [-18.062, 1.419, -2.007], [-12.041, 0.0, -2.007], [-14.048, 1.419, -2.007], [-6.021, 2.838, 0.0], [-8.028, 4.257, 0.0], [-2.007, 2.838, 0.0], [-4.014, 4.257, 0.0], [-18.062, 2.838, 0.0], [0.0, 4.257, 0.0], [-14.048, 2.838, 0.0], [-16.055, 4.257, 0.0], [-10.034, 2.838, 0.0], [-12.041, 4.257, 0.0], [-4.014, 0.0, 2.007], [-6.021, 1.419, 2.007], [0.0, 0.0, 2.007], [-2.007, 1.419, 2.007], [-16.055, 0.0, 2.007], [-18.062, 1.419, 2.007], [-12.041, 0.0, 2.007], [-14.048, 1.419, 2.007], [-8.028, 0.0, 2.007], [-10.034, 1.419, 2.007], [-2.007, 2.838, 4.014], [-4.014, 4.257, 4.014], [-18.062, 2.838, 4.014], [0.0, 4.257, 4.014], [-14.048, 2.838, 4.014], [-16.055, 4.257, 4.014], [-10.034, 2.838, 4.014], [-12.041, 4.257, 4.014], [-6.021, 2.838, 4.014], [-8.028, 4.257, 4.014], [0.0, 0.0, 6.021], [-2.007, 1.419, 6.021], [-16.055, 0.0, 6.021], [-18.062, 1.419, 6.021], [-12.041, 0.0, 6.021], [-14.048, 1.419, 6.021], [-8.028, 0.0, 6.021], [-10.034, 1.419, 6.021], [-4.014, 0.0, 6.021], [-6.021, 1.419, 6.021], [-12.041, 4.234, 8.011], [-7.999, 4.22, 8.01], [-16.047, 4.274, 8.039], [0.008, 4.27, 8.033], [-4.002, 4.218, 8.008], [-10.012, 2.836, 8.018], [-14.053, 2.835, 8.036], [-18.06, 2.854, 8.032], [-1.986, 2.821, 8.033], [-6.003, 2.79, 8.047], [-12.005, 5.697, 9.968], [-16.063, 5.74, 10.018], [-7.992, 5.561, 10.051], [-9.974, 1.317, 9.953], [-20.033, 5.676, 10.057], [-3.982, 5.593, 10.031], [-14.021, 1.436, 10.077], [-1.997, 1.383, 10.03], [-18.052, 1.48, 10.072], [-5.992, 1.307, 10.031], [-11.907, 4.298, 11.943], [-13.98, 3.046, 11.947], [-10.172, 2.614, 11.974], [-16.022, 4.397, 12.048], [-2.01, 2.83, 12.011], [-8.077, 3.98, 11.962], [-20.046, 4.254, 12.064], [-4.063, 4.209, 12.056], [-18.0, 2.866, 12.132], [-6.014, 2.66, 12.064], [-2.08, 1.512, 14.068], [-0.106, 5.535, 14.174], [-10.911, 1.521, 14.251], [-3.938, 5.475, 14.193], [-17.989, 1.522, 14.253], [-8.038, 4.416, 14.328], [-6.253, 1.546, 14.309], [-11.152, 4.453, 14.299], [-15.634, 5.471, 14.266], [-13.991, 2.734, 14.39], [-12.097, 2.843, 16.13], [-14.678, 4.212, 16.218], [-12.056, 5.776, 16.233], [-9.567, 4.292, 16.259], [-14.673, 1.375, 16.237], [-2.055, 5.706, 16.258], [-17.214, 2.797, 16.29], [-9.581, 1.461, 16.282], [-7.063, 5.741, 16.247], [-7.075, 2.843, 16.261], [-17.166, 5.746, 16.271], [-2.081, 2.786, 16.273], [-4.54, 4.294, 16.29], [-4.639, 1.457, 16.286], [-19.702, 4.285, 16.316], [-19.562, 1.423, 16.31], [-11.27, 4.29, 17.561], [-13.782, 5.65, 17.553], [-16.311, 4.245, 17.596], [-1.266, 4.247, 17.615], [-8.74, 2.864, 17.619], [-3.736, 5.687, 17.624], [-6.229, 4.286, 17.603], [-8.742, 5.709, 17.611], [-3.728, 2.857, 17.625], [-1.204, 1.438, 17.625], [-11.222, 1.454, 17.602], [-16.292, 1.432, 17.624], [-13.771, 2.824, 17.584], [-18.814, 5.65, 17.651], [-18.797, 2.879, 17.664], [-6.232, 1.451, 17.66], [-12.119, 5.693, 18.365], [-2.075, 5.68, 18.4], [-12.112, 2.864, 18.345], [-4.586, 4.263, 18.423], [-9.592, 4.279, 18.411], [-17.129, 2.854, 18.42], [-14.634, 4.257, 18.377], [-7.096, 2.88, 18.419], [-2.085, 2.844, 18.414], [-19.665, 4.251, 18.444], [-9.561, 1.443, 18.417], [-17.126, 5.666, 18.417], [-14.624, 1.396, 18.388], [-7.088, 5.681, 18.409], [-4.562, 1.434, 18.423], [-19.637, 1.424, 18.438], [-11.275, 4.269, 19.776], [-11.27, 1.436, 19.779], [-8.759, 2.857, 19.823], [-6.247, 4.274, 19.825], [-8.756, 5.69, 19.816], [-6.247, 1.435, 19.816], [-3.744, 2.848, 19.831], [-1.244, 4.261, 19.827], [-3.744, 5.679, 19.817], [-1.241, 1.424, 19.817], [-18.797, 2.84, 19.837], [-16.281, 4.259, 19.813], [-18.801, 5.671, 19.822], [-16.286, 1.419, 19.806], [-13.776, 2.836, 19.775], [-13.777, 5.671, 19.784], [-9.592, 4.269, 21.225], [-9.588, 1.429, 21.223], [-7.078, 2.851, 21.239], [-4.57, 4.262, 21.248], [-7.076, 5.687, 21.237], [-4.568, 1.424, 21.242], [-2.065, 2.84, 21.248], [-19.63, 4.254, 21.247], [-2.064, 5.68, 21.245], [-19.624, 1.418, 21.246], [-17.11, 2.838, 21.234], [-14.596, 4.254, 21.211], [-17.11, 5.676, 21.235], [-14.597, 1.416, 21.207], [-12.096, 2.844, 21.204], [-12.09, 5.686, 21.203], [-11.268, 4.262, 22.622], [-11.266, 1.425, 22.624], [-8.76, 2.846, 22.641], [-6.251, 4.264, 22.648], [-8.76, 5.683, 22.639], [-6.252, 1.426, 22.646], [-3.744, 2.842, 22.651], [-1.236, 4.259, 22.65], [-3.744, 5.68, 22.648], [-1.235, 1.419, 22.647], [-18.793, 2.838, 22.647], [-16.279, 4.256, 22.635], [-18.792, 5.674, 22.643], [-16.278, 1.418, 22.633], [-13.771, 2.837, 22.621], [-13.77, 5.675, 22.622], [-9.596, 4.261, 24.04], [-9.596, 1.423, 24.041], [-7.089, 2.843, 24.05], [-4.58, 4.26, 24.054], [-7.089, 5.681, 24.05], [-4.581, 1.422, 24.054], [-2.072, 2.838, 24.052], [-19.63, 4.256, 24.048], [-2.071, 5.677, 24.053], [-19.629, 1.418, 24.048], [-17.117, 2.836, 24.039], [-14.607, 4.255, 24.031], [-17.117, 5.674, 24.039], [-14.607, 1.417, 24.031], [-12.101, 2.84, 24.031], [-12.102, 5.678, 24.031], [-11.258, 4.258, 24.812], [-11.257, 1.419, 24.812], [-8.752, 2.84, 24.824], [-6.243, 4.26, 24.83], [-8.752, 5.679, 24.823], [-6.243, 1.422, 24.829], [-3.735, 2.839, 24.831], [-1.225, 4.257, 24.829], [-3.735, 5.678, 24.83], [-1.224, 1.419, 24.828], [-18.782, 2.836, 24.825], [-16.272, 4.254, 24.816], [-18.782, 5.674, 24.823], [-16.271, 1.417, 24.815], [-13.764, 2.836, 24.809], [-13.763, 5.674, 24.81], [-9.587, 4.257, 26.23], [-9.586, 1.419, 26.231], [-7.08, 2.839, 26.238], [-4.571, 4.258, 26.241], [-7.08, 5.677, 26.238], [-4.572, 1.419, 26.24], [-2.062, 2.837, 26.238], [-19.62, 4.255, 26.233], [-2.062, 5.676, 26.238], [-19.619, 1.416, 26.233], [-17.108, 2.835, 26.226], [-14.6, 4.254, 26.22], [-17.108, 5.673, 26.225], [-14.599, 1.416, 26.22], [-12.092, 2.836, 26.221], [-12.092, 5.675, 26.222], [-11.265, 4.254, 27.639], [-11.265, 1.415, 27.64], [-8.758, 2.836, 27.648], [-6.252, 4.256, 27.653], [-8.759, 5.674, 27.648], [-6.252, 1.418, 27.653], [-3.744, 2.838, 27.652], [-1.233, 4.256, 27.648], [-3.743, 5.676, 27.652], [-1.232, 1.417, 27.648], [-18.791, 2.835, 27.643], [-16.281, 4.253, 27.638], [-18.791, 5.673, 27.642], [-16.28, 1.414, 27.637], [-13.772, 2.834, 27.635], [-13.772, 5.672, 27.635], [-9.583, 4.253, 29.062], [-9.583, 1.415, 29.062], [-7.076, 2.836, 29.069], [-4.57, 4.256, 29.067], [-7.077, 5.674, 29.069], [-4.57, 1.418, 29.067], [-2.061, 2.836, 29.062], [-19.62, 4.254, 29.055], [-2.061, 5.675, 29.062], [-19.62, 1.416, 29.055], [-17.11, 2.833, 29.05], [-14.6, 4.251, 29.048], [-17.11, 5.672, 29.05], [-14.599, 1.413, 29.048], [-12.09, 2.833, 29.052], [-12.09, 5.671, 29.053], [-11.254, 4.25, 30.464], [-11.253, 1.413, 30.466], [-8.747, 2.832, 30.476], [-6.241, 4.255, 30.48], [-8.746, 5.671, 30.476], [-6.24, 1.416, 30.48], [-3.733, 2.837, 30.472], [-1.223, 4.256, 30.467], [-3.733, 5.675, 30.474], [-1.223, 1.417, 30.468], [-18.783, 2.834, 30.461], [-16.273, 4.251, 30.457], [-18.782, 5.673, 30.463], [-16.272, 1.413, 30.458], [-13.762, 2.831, 30.456], [-13.762, 5.669, 30.458], [-9.589, 4.251, 31.252], [-9.589, 1.412, 31.252], [-7.084, 2.835, 31.259], [-4.578, 4.256, 31.255], [-7.084, 5.674, 31.259], [-4.577, 1.418, 31.255], [-2.069, 2.837, 31.248], [-19.628, 4.254, 31.24], [-2.069, 5.675, 31.248], [-19.628, 1.415, 31.241], [-17.119, 2.832, 31.235], [-14.608, 4.25, 31.234], [-17.118, 5.67, 31.235], [-14.608, 1.411, 31.234], [-12.098, 2.831, 31.242], [-12.098, 5.669, 31.242], [-11.259, 4.248, 32.648], [-11.259, 1.41, 32.65], [-8.753, 2.83, 32.665], [-6.25, 4.255, 32.669], [-8.752, 5.668, 32.664], [-6.248, 1.418, 32.667], [-3.741, 2.839, 32.654], [-1.23, 4.257, 32.647], [-3.741, 5.676, 32.656], [-1.23, 1.418, 32.65], [-18.79, 2.834, 32.641], [-16.282, 4.25, 32.638], [-18.789, 5.672, 32.644], [-16.281, 1.412, 32.64], [-13.771, 2.83, 32.636], [-13.77, 5.667, 32.64], [-9.575, 4.244, 34.075], [-9.577, 1.407, 34.079], [-7.077, 2.835, 34.086], [-4.571, 4.26, 34.067], [-7.071, 5.677, 34.087], [-4.568, 1.42, 34.07], [-2.056, 2.842, 34.054], [-19.616, 4.252, 34.044], [-2.055, 5.677, 34.056], [-19.613, 1.414, 34.05], [-17.11, 2.83, 34.041], [-14.606, 4.244, 34.039], [-17.109, 5.67, 34.043], [-14.601, 1.408, 34.039], [-12.088, 2.828, 34.051], [-12.088, 5.666, 34.05], [-11.259, 4.246, 35.473], [-11.264, 1.406, 35.479], [-8.755, 2.823, 35.512], [-6.254, 4.257, 35.514], [-8.756, 5.659, 35.503], [-6.249, 1.424, 35.511], [-3.736, 2.845, 35.47], [-1.224, 4.262, 35.468], [-3.734, 5.678, 35.477], [-1.224, 1.423, 35.477], [-18.788, 2.836, 35.46], [-16.289, 4.248, 35.461], [-18.788, 5.666, 35.474], [-16.285, 1.412, 35.471], [-13.774, 2.828, 35.449], [-13.778, 5.659, 35.463]]}}], "notes_on_the_results": {"notes": ["the search could add or remove atoms at the chemical potentials given, as if from a reservoir, and the interface energy includes what that gained; had the two crystals been their only source, with pure elements left over, the same cells would give 1.63 J/m², or less if those elements reacted in turn"]}, "run_times": ["structure search with the learned potential PET-MAD, 3 runs (283 to 444 atoms): 1,964 to 2,558 s each on 16 vCPUs (AMD EPYC).", "r²SCAN relaxation in our DFT code (444 atoms): 1,742 s on 60 vCPUs (Intel Xeon).", "r²SCAN single point in our DFT code (444 atoms): 8,834 s on 60 vCPUs (Intel Xeon)."]}